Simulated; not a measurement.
{"material": "GaN with Be on 8.33% of the cation sites and Ge on 8.33% of the cation sites, stress-free", "series": ["GaN with 4 Be on cation sites and 4 X on cation sites, in a cell of 48 formula units, stress-free: the element X changes", "GaN with n Be on cation sites and n Ge on cation sites, in a cell of 48 formula units, stress-free: the number n changes", "GaN with 4 X on cation sites and 4 Ge on cation sites, in a cell of 48 formula units, stress-free: the element X changes"], "method": "Plane-wave PAW DFT in our DFT code, with static nuclei, in a neutral periodic cell of 48 formula units, Ga40Be4Ge4N48. Structures were searched with the learned potential PET-MAD, which also proposed the steps, and relaxed on r²SCAN+rVV10's forces at the k-point (¼, ¼, ¼). Values in r²SCAN, PBEsol and LDA are each relaxed again in that functional, on its own lattice, and HSE06's are single points on the r²SCAN+rVV10 structures. Energies, gaps and charges are taken on four k-points that include Γ, after a search for lower electronic states, which also tries spin in the main method, and in the others if the gap is narrow. A gap is between the last filled and the first empty level there, a defect's included. The smooth cutoff is centred at 570 eV, or 510 eV in HSE06. The cell's size and c/a are free, and it keeps its hexagonal or cubic shape. The cations are in one fixed quasi-random arrangement. Coordinations are Hoppe's effective ones, with their weighted bond lengths. The layered structure is the wurtzite's own cell, relaxed with each column's mean buckling held at zero, so it needn't be a minimum. Rock salt and zinc blende have a quasi-random arrangement of their own. Two cells' levels are lined up by the mean electrostatic potential at their N atoms. There is no vibrational, surface or interface energy.", "known_errors": ["The checks against measurements give mean differences, for r²SCAN+rVV10 unless another method is named. Our marks were set beforehand. A value's is in brackets, and changes between compositions or stresses have to be within 50% of their size, with 80% going the right way.", "The lattice constant a, against AlScN and GaScN films: 0.8% off on 13 values (mark 1%); the changes are 31% off; 9 of 9 go the right way. This met our marks.", "The ratio c/a, against AlScN, AlBN, GaScN and ZnMgO films: 0.9% off on 20 values (mark 1.5%); the changes are 33% off; 12 of 12 go the right way. This met our marks.", "The HSE06 gap, against AlScN, AlBN, AlYN and ZnMgO films: 12% off on 13 values (mark 10%); the changes are 39% off; 7 of 8 go the right way. This missed our marks.", "The dopant's share past which rock salt is lower than wurtzite, against where it first appears in films: 33% off on 4 values (mark 25%). This missed our marks. It's 49% against 35 to 40% in AlScN, 37% against 58% in ZnMgO, and 19% against 30% in AlCrN.", "Other dopants weren't checked, nor the effects of vacancies or strain.", "VASP's r²SCAN+rVV10 differs by 1% on 7 energies (of 339 meV per formula unit on average).", "In undoped crystals, on 33 energies (of 350 meV per formula unit on average), the differences from the RPA are 3% for r²SCAN+rVV10, 5% for r²SCAN, 9% for PBEsol, 6% for LDA and 4% for HSE06.", "A doped cell's stress-free phases are searched twice, the second time harder. So a lower form may remain.", "Another quasi-random arrangement of the dopants changed 36 energies between phases by 5% on average, and 27 meV per formula unit at most."], "energy_over_the_wurtzite_phase_meV_per_formula_unit": {"layered hexagonal (held flat)": {"r²SCAN+rVV10": 453.4, "r²SCAN": 456.7, "PBEsol": 431.3, "LDA": 448.2, "HSE06": 451.5, "methods_agree_on_the_sign": "yes"}, "rock salt": {"r²SCAN+rVV10": 873.7, "r²SCAN": 921.1, "PBEsol": 831.4, "LDA": 850.2, "HSE06": 926.3, "methods_agree_on_the_sign": "yes"}, "zinc blende": {"r²SCAN+rVV10": -6.2, "r²SCAN": -5.8, "PBEsol": -7.1, "LDA": -8.5, "HSE06": -1.5, "methods_agree_on_the_sign": "too close to tell"}}, "lowest_of_these": {"r²SCAN+rVV10": "zinc blende", "r²SCAN": "zinc blende", "PBEsol": "zinc blende", "LDA": "zinc blende", "HSE06": "zinc blende or wurtzite (within 2 meV)"}, "changes": {"from": "GaN, stress-free", "the layered hexagonal (held flat) phase's energy over the wurtzite phase's, in meV per formula unit": {"r²SCAN+rVV10": -36.8, "r²SCAN": -38.7, "PBEsol": -36.8, "LDA": -38.8, "HSE06": -38.2, "methods_agree_on_the_sign": "yes"}, "the rock salt phase's energy over the wurtzite phase's, in meV per formula unit": {"r²SCAN+rVV10": -17.6, "r²SCAN": -26.0, "PBEsol": -29.1, "LDA": -30.4, "HSE06": -28.8, "methods_agree_on_the_sign": "yes"}, "the zinc blende phase's energy over the wurtzite phase's, in meV per formula unit": {"r²SCAN+rVV10": -19.9, "r²SCAN": -19.8, "PBEsol": -18.7, "LDA": -19.3, "HSE06": -20.4, "methods_agree_on_the_sign": "yes"}, "the wurtzite phase's gap, in eV": {"r²SCAN+rVV10": -0.2, "r²SCAN": -0.2, "PBEsol": -0.2, "LDA": -0.23, "HSE06": -0.21, "methods_agree_on_the_sign": "yes"}, "the wurtzite phase's last filled and first empty levels, in eV": {"HSE06": [0.27, 0.05]}}, "phases": {"wurtzite": {"search": "PET-MAD relaxed 51 starts, of which 51 kept this phase, and r²SCAN+rVV10 refined 2.", "r²SCAN+rVV10": {"a_A": 3.146, "c_A": 5.124, "c_over_a": 1.629, "mean_u": 0.3771, "least_and_most_buckling_of_a_column_A": [0.57, 0.71], "volume_per_cation_site_A3": 21.95, "by_element": {"Ga": {"coordination": 4.0, "bond_A": 1.939, "bader_charge_e": 1.66}, "Be": {"coordination": 4.0, "bond_A": 1.809, "bader_charge_e": 1.73}, "Ge": {"coordination": 4.0, "bond_A": 1.875, "bader_charge_e": 2.07}, "N": {"coordination": 3.9, "bond_A": 1.92, "bader_charge_e": -1.7}}}, "r²SCAN": {"a_A": 3.152, "c_A": 5.134}, "PBEsol": {"a_A": 3.151, "c_A": 5.134}, "LDA": {"a_A": 3.122, "c_A": 5.09}, "gap_eV": {"r²SCAN+rVV10": 2.17, "r²SCAN": 2.16, "PBEsol": 1.69, "LDA": 1.9, "HSE06": 3.05}}, "layered hexagonal (held flat)": {"r²SCAN+rVV10": {"a_A": 3.25, "c_A": 4.75, "c_over_a": 1.462, "mean_u": 0.5, "least_and_most_buckling_of_a_column_A": [0.0, 0.0], "volume_per_cation_site_A3": 21.72, "by_element": {"Ga": {"coordination": 3.5, "bond_A": 1.926, "bader_charge_e": 1.7}, "Be": {"coordination": 3.0, "bond_A": 1.723, "bader_charge_e": 1.74}, "Ge": {"coordination": 3.7, "bond_A": 1.876, "bader_charge_e": 2.13}, "N": {"coordination": 3.3, "bond_A": 1.894, "bader_charge_e": -1.74}}}, "r²SCAN": {"a_A": 3.25, "c_A": 4.795}, "PBEsol": {"a_A": 3.257, "c_A": 4.761}, "LDA": {"a_A": 3.229, "c_A": 4.711}, "gap_eV": {"r²SCAN+rVV10": 1.77, "r²SCAN": 1.74, "PBEsol": 1.29, "LDA": 1.52, "HSE06": 2.61}, "last_filled_and_first_empty_levels'_shifts_from_the_wurtzite_phase_eV": {"HSE06": [0.37, -0.07]}}, "rock salt": {"search": "PET-MAD relaxed 67 starts, of which 67 kept this phase, and r²SCAN+rVV10 refined 6.", "r²SCAN+rVV10": {"a_A": 4.2, "volume_per_cation_site_A3": 18.52, "by_element": {"Ga": {"coordination": 5.8, "bond_A": 2.097, "bader_charge_e": 1.76}, "Ge": {"coordination": 5.9, "bond_A": 2.027, "bader_charge_e": 2.14}, "Be": {"coordination": 3.0, "bond_A": 1.725, "bader_charge_e": 1.73}, "N": {"coordination": 5.3, "bond_A": 2.053, "bader_charge_e": -1.79}}}, "r²SCAN": {"a_A": 4.21}, "PBEsol": {"a_A": 4.211}, "LDA": {"a_A": 4.173}, "gap_eV": {"r²SCAN+rVV10": 1.33, "r²SCAN": 1.33, "PBEsol": 0.81, "LDA": 0.83, "HSE06": 2.07}, "last_filled_and_first_empty_levels'_shifts_from_the_wurtzite_phase_eV": {"HSE06": [-0.08, -1.07]}}, "zinc blende": {"search": "PET-MAD relaxed 51 starts, of which 51 kept this phase, and r²SCAN+rVV10 refined 2.", "r²SCAN+rVV10": {"a_A": 4.444, "volume_per_cation_site_A3": 21.94, "by_element": {"Ga": {"coordination": 4.0, "bond_A": 1.94, "bader_charge_e": 1.65}, "Ge": {"coordination": 4.0, "bond_A": 1.874, "bader_charge_e": 2.05}, "Be": {"coordination": 3.9, "bond_A": 1.807, "bader_charge_e": 1.73}, "N": {"coordination": 3.9, "bond_A": 1.92, "bader_charge_e": -1.69}}}, "r²SCAN": {"a_A": 4.453}, "PBEsol": {"a_A": 4.452}, "LDA": {"a_A": 4.411}, "gap_eV": {"r²SCAN+rVV10": 2.24, "r²SCAN": 2.23, "PBEsol": 1.76, "LDA": 1.98, "HSE06": 3.11}, "last_filled_and_first_empty_levels'_shifts_from_the_wurtzite_phase_eV": {"HSE06": [-0.15, -0.09]}}}, "r²SCAN+rVV10_structure_of_the_wurtzite_phase": {"cell_A": [[9.437, 0.0, 0.0], [0.0, 10.897, 0.0], [0.0, 0.0, 10.247]], "fractional_positions": {"Ga": "0.9972 0.9978 0.9978; 0.1687 0.2494 0.9984; 0.0021 0.1653 0.2505; 0.1690 0.4150 0.2507; 0.0045 0.9985 0.5018; 0.1717 0.2435 0.5026; 0.0012 0.1655 0.7507; 0.1730 0.4195 0.7489; 0.9990 0.4999 0.9965; 0.1718 0.7497 0.9910; 0.0003 0.6680 0.2528; 0.1705 0.9195 0.2568; 0.0019 0.5020 0.5038; 0.1692 0.7552 0.5076; 0.0037 0.6685 0.7503; 0.1742 0.9152 0.7458; 0.3387 0.9998 0.9972; 0.5016 0.2482 0.9932; 0.3349 0.1635 0.2552; 0.4967 0.4141 0.2502; 0.4965 0.2453 0.5075; 0.3369 0.1664 0.7459; 0.3385 0.5028 0.9855; 0.4987 0.7542 0.9882; 0.5010 0.9224 0.2525; 0.4957 0.7578 0.5067; 0.4965 0.9170 0.7501; 0.8292 0.2447 0.9962; 0.6626 0.1636 0.2464; 0.6605 0.0004 0.5007; 0.8321 0.2457 0.5023; 0.6616 0.1672 0.7546; 0.8286 0.4157 0.7498; 0.6628 0.4978 0.9899; 0.8293 0.7552 0.9958; 0.8286 0.9216 0.2484; 0.6627 0.4987 0.5071; 0.8341 0.7538 0.5034; 0.6580 0.6633 0.7486; 0.8288 0.9188 0.7550", "Be": "0.3345 0.0002 0.5029; 0.5013 0.4160 0.7489; 0.3360 0.6674 0.7484; 0.6652 0.9999 0.9988", "Ge": "0.3333 0.6643 0.2498; 0.3359 0.4997 0.5108; 0.8341 0.4155 0.2514; 0.6669 0.6667 0.2528", "N": "0.0011 0.9978 0.1891; 0.1685 0.2505 0.1896; 0.0006 0.1676 0.4383; 0.1742 0.4193 0.4417; 0.0001 0.9975 0.6903; 0.1667 0.2518 0.6894; 0.0004 0.1668 0.9404; 0.1671 0.4181 0.9391; 0.9955 0.4976 0.1920; 0.1736 0.7464 0.1894; 0.0016 0.6685 0.4399; 0.1776 0.9201 0.4437; 0.9988 0.4994 0.6900; 0.1780 0.7431 0.6930; 0.9983 0.6682 0.9421; 0.1678 0.9172 0.9375; 0.3337 0.9989 0.1860; 0.4982 0.2521 0.1862; 0.3347 0.1565 0.4426; 0.4933 0.4188 0.4390; 0.3351 0.0016 0.6771; 0.5004 0.2619 0.6935; 0.3327 0.1662 0.9363; 0.5004 0.4147 0.9270; 0.3338 0.5053 0.1853; 0.5000 0.7428 0.1913; 0.3338 0.6601 0.4338; 0.4895 0.9205 0.4399; 0.3426 0.5055 0.6895; 0.4892 0.7457 0.6915; 0.3354 0.6679 0.9258; 0.5105 0.9220 0.9410; 0.6650 0.9998 0.1779; 0.8326 0.2558 0.1904; 0.6647 0.1685 0.4358; 0.8328 0.4175 0.4340; 0.6646 0.0010 0.6871; 0.8327 0.2487 0.6892; 0.6660 0.1556 0.9435; 0.8326 0.4147 0.9401; 0.6709 0.5018 0.1921; 0.8271 0.7470 0.1910; 0.6644 0.6667 0.4348; 0.8321 0.9184 0.4374; 0.6573 0.4944 0.6916; 0.8304 0.7488 0.6906; 0.6660 0.6656 0.9395; 0.8227 0.9223 0.9440"}}, "run_times": ["one phase's search with PET-MAD, and its r²SCAN+rVV10 relaxations in our DFT code, 6 runs (96 atoms): 72 to 285 s each on 8 vCPUs (AMD EPYC, AMD EPYC 9755, Intel Xeon).", "one route's r²SCAN+rVV10 relaxations and elastic bands in our DFT code, with starts and steps from PET-MAD (96 atoms): 876 s on 8 vCPUs (AMD EPYC 9755).", "r²SCAN+rVV10 single points in our DFT code, with a search for lower electronic states and Bader charges (96 atoms): 1,148 s on 8 vCPUs (Intel Xeon 6975P-C).", "the phases, bands and saddle relaxed again in r²SCAN, in our DFT code, with steps from PET-MAD (96 atoms): 740 s on 8 vCPUs (AMD EPYC 9755).", "r²SCAN single points in our DFT code, with a search for lower electronic states (96 atoms): 153 s on 8 vCPUs (AMD EPYC 9755).", "the phases, bands and saddle relaxed again in PBEsol, in our DFT code, with steps from PET-MAD (96 atoms): 388 s on 8 vCPUs (AMD EPYC 9755).", "PBEsol single points in our DFT code, with a search for lower electronic states (96 atoms): 89 s on 8 vCPUs (AMD EPYC 9755).", "the phases, bands and saddle relaxed again in LDA, in our DFT code, with steps from PET-MAD (96 atoms): 339 s on 8 vCPUs (AMD EPYC 9755).", "LDA single points in our DFT code, with a search for lower electronic states (96 atoms): 84 s on 8 vCPUs (AMD EPYC 9755).", "HSE06 single points in our DFT code, with a search for lower electronic states (96 atoms): 72 s on one H100."]}